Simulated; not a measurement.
{"property": "core-level binding energies and their shifts (XPS)", "surface": "α-cristobalite SiO₂(101) with 4.9 single silanols per nm²", "species": "What this step leaves on the surface.", "step": "Co-reactant's ligand exchange, on α-cristobalite SiO₂(101) with 4.9 single silanols per nm²: first MoCl₅ binds at O–H and loses Cl as HCl; then H₂O replaces the grafted group's Cl with OH, releasing HCl (twice); and in this step H₂O replaces the grafted group's Cl with OH, releasing HCl", "equation": "O–MoCl₂(OH)₂* + H₂O → O–MoCl(OH)₃* + HCl", "notation": "A star marks what is bound to the surface. The atoms before a grafted atom count the surface's hydrogens that its ligands have taken, and it may be bonded to more.", "molecules": ["MoCl₅, molybdenum pentachloride", "H₂O, water", "HCl, hydrogen chloride"], "structure_from": "r²SCAN+rVV10 in our DFT code relaxed it, after a search with a learned potential. In that functional the step's energy is +0.23 eV, where a negative one is downhill. That doesn't show that the step occurs, and the product may have lower forms.", "series": ["Core levels after a step on α-cristobalite SiO₂(101) with 4.9 single silanols per nm²: first MCl₅ binds at O–H and loses Cl as HCl; then H₂O replaces the grafted group's Cl with OH, releasing HCl (twice); and in this step H₂O replaces the grafted group's Cl with OH, releasing HCl, changing the central atom M", "Core levels after a step on α-cristobalite SiO₂(101) with 4.9 single silanols per nm²: H₂O replaces one Cl of grafted MoCl₅ after another, changing the number of ligands already replaced"], "slab": "The slab was cut from the bulk crystal, with two sheets of tetrahedra. Its lowest layers are held at the bulk's places, and their cut bonds are capped with H. Its top was annealed with the learned potential PET-MAD-S 1.6, and r²SCAN+rVV10 then chose among several forms. Here its cell has 67 O, 32 Si, 18 H, Mo and Cl in all, on 1.63 nm², which makes 0.61 of the added species per nm².", "definition": "A binding energy is the energy that takes one electron out of that atom's core shell, with the other electrons relaxed and the nuclei held, as in the main line of an X-ray photoelectron spectrum (XPS). It counts from the clean face's vacuum level, with the substrate's own lines held where they are on the clean face, as spectra are aligned in practice. A measured spectrum counts from the sample's Fermi level, and so lies several eV lower, so it's the distances between the lines here, the substrate's included, that compare with one. A shift is this line less the other, so that a positive one is a higher binding energy. Its initial-state part is the change in the depth of the shell's Kohn–Sham level without a hole, and its final-state part is the rest, which is negative where the hole is better screened. Satellites, multiplets and vibrations are left out.", "method": "Plane-wave PAW DFT in VASP 6.6.1, in r²SCAN, HSE06 and PBEsol, all on that one structure, with a cutoff of 450 eV, real-space projectors, Gaussian smearing of 0.05 eV, the Γ point, and the Coulomb kernel cut off across the vacuum. The PAW files are O, Si_GW, H, Mo_sv and Cl_GW. Each energy is the difference of two self-consistent total energies, with and without the hole (ΔSCF). The hole is spherical and has no spin, and the rest of the core is frozen. The runs are spin-polarised, with the total moment held at 1 μB. The electron leaves the slab. Our own classical correction turns the thin slab, with a hole in every cell, into a thick solid with one hole. It treats the hole as a charge in a layered dielectric (after Komsa and Pasquarello, Phys. Rev. Lett. 110, 095505, 2013), whose permittivity is the slab's own answer to a field in r²SCAN. With a hole the bands' fillings are held, with few or no empty bands, so VASP's warnings of too few bands and of their order are expected. The energy is minimised until a step gains under 3 meV, or for at most 21 steps (twice, if those still gain over 30), in PBEsol from the ground state's orbitals, and then in each other functional from the last one's. That aims at the state which grows out of the ground state, though where the hole pulls an empty level down, electrons can drift into it. Charges are Bader's, from critic2, and count the hole's own. They're only a rough guide to a shift, since a hole makes its atom's basin swell, and the border between two atoms of one element moves easily. So a species' gain of Bader electrons overstates what the hole draws from the slab, most of all where its atom is bonded to the surface. A bond here is a distance within about 0.4 Å of the sum of two covalent radii.", "scale": "", "known_errors": "Our lab check was on OH, water and small molecules on oxides, half of them on TiO₂. r²SCAN missed 14 measured shifts between two lines of one element in one sample by 0.30 eV on average, or 11% of their mean size (HSE06 by 0.31 eV and PBEsol by 0.29 eV), and by 1.1 at most, and had the right sign in 14 of the 14 of 0.2 eV or more. It missed 4 distances between lines of unlike elements by 0.34 eV on average, or 0.16% (HSE06 by 0.26 eV and PBEsol by 0.53 eV), and by 0.5 at most. That met our own marks. It had no case like this one, with such a species on this sort of substrate, so these values' errors may be larger. A transition metal's own line in a compound is less sure: r²SCAN missed 6 measured shifts of Ti, Cr, Fe and Co between gases by 0.45 eV on average, or 18% (HSE06 by 0.30 eV). The scale of Mo is set in a metallic crystal, and carries over to other materials less well. On such scales r²SCAN's binding energies of gases were off from measurements by -0.1 to +0.1 eV for Sn, -1.2 to -0.3 eV for Ti, -1.1 to -0.3 eV for Cr, +0.3 to +0.4 eV for Fe and +0.2 to +0.9 eV for Co (at most 0.3%), and no other element was tested. A distance between such a line and another element's has that error too, and shifts between like compounds should be surer. On the molecules by which we chose the PAW files, r²SCAN's shifts differed on average from those of all-electron PySCF, whose whole core relaxes, by 0.17 eV for Mo (3%; 4 molecules; 0.04 eV in the final-state part alone), 0.09 eV for Cl (3%; 7 molecules; 0.03 eV in the final-state part alone), 0.03 eV for O (2%; 8 molecules; 0.05 eV in the final-state part alone) and 0.18 eV for Si (7%; 6 molecules; 0.11 eV in the final-state part alone). In tests on a few insulators and semiconductors, a line moved by 0.03 eV on average and 0.16 at most with the holes twice as far apart, at the same coverage (21 holes, in PBEsol); by 0.03 eV on average and 0.10 at most with a thicker slab (9 holes, in PBEsol); by 0.01 eV on average and 0.08 at most with a finer k-mesh (15 holes, in PBEsol); by 0.03 eV on average and 0.13 at most with a cutoff of 600 eV and exact projectors (9 holes, in r²SCAN). Between our thin slabs of one compound, the distance of the substrate's own lines from each other varies by up to about 0.4 eV (0.7 in SrTiO₃). No shift of a surface species from a free molecule was checked against measurements, and such a one also has the error of the face's vacuum level. The lines are for this coverage, and include the field of the species in the other cells. In three PBEsol tests outside metals, a quarter of the coverage moved a line by 0.14 to 0.37 eV, or 14 to 27% of the species' change to the vacuum level. A line also depends on its structure: bonds 0.02 Å shorter moved one molecule's Hf 4f by 0.22 eV.", "doubts_on_the_structure": ["Each line's atom is described by its bonds in the structure that was used."], "substrate": {"about": "Its own lines are of a hole on one atom near the clean slab's middle, which is only 4 Å under its outermost atoms, moved by their initial-state shifts to the mean of that element's atoms there.", "binding_energy_eV": {"Si 2p3/2": {"r²SCAN": 108.64, "HSE06": 108.69, "PBEsol": 108.4}, "O 1s": {"r²SCAN": 537.97, "HSE06": 537.95, "PBEsol": 537.94}}, "electronic_permittivity_in_the_slab's_middle_in_r²SCAN": 2.2, "change_of_the_vacuum_level_from_the_clean_face's_in_r²SCAN_eV": 0.38}, "lines": [{"line": "Mo 3d5/2", "atom": "Mo1", "which_is": "Mo in ClH3MoO3, bonded to 3 O and Cl, and to 2 O of the surface", "atoms_like_it_with_itself": 1, "bond_lengths_ang": {"O": [1.81, 1.86, 1.94], "Cl": [2.37], "surface O": [1.96, 2.47]}, "height_over_the_clean_face's_outermost_heavy_atom_ang": 1.2, "doubt": "The atom has a moment, so its measured line is split by the hole's spin, and this is only about the mean of those parts. The functionals differ by over 1 eV, which is far more than usual.", "binding_energy_eV": {"r²SCAN": 238.02, "HSE06": 238.83, "PBEsol": 237.46}, "shifts": [{"from": "free Mo(CO)6's Mo bonded to 6 C", "eV": {"r²SCAN": 3.17, "HSE06": 3.98, "PBEsol": 2.67}, "initial-state_part_in_r²SCAN_eV": 3.29, "final-state_part_in_r²SCAN_eV": -0.12}], "in_r²SCAN": {"bader_charge_without_and_with_the_hole_e": [2.55, 2.31], "species'_gain_of_bader_electrons_with_the_hole": 0.37, "moment_without_and_with_the_hole_muB": [0.85, 0.74], "correction_for_the_hole's_images_already_included_eV": 2.19}}, {"line": "Cl 2p3/2", "atom": "Cl2", "which_is": "Cl in ClH3MoO3, bonded to Mo", "atoms_like_it_with_itself": 1, "bond_lengths_ang": {"Mo": [2.37]}, "height_over_the_clean_face's_outermost_heavy_atom_ang": 3.1, "binding_energy_eV": {"r²SCAN": 204.01, "HSE06": 204.09, "PBEsol": 204.06}, "shifts": [{"from": "free HCl's Cl bonded to H", "eV": {"r²SCAN": -3.38, "HSE06": -3.3, "PBEsol": -3.33}, "initial-state_part_in_r²SCAN_eV": -1.16, "final-state_part_in_r²SCAN_eV": -2.22}], "in_r²SCAN": {"bader_charge_without_and_with_the_hole_e": [-0.6, 0.08], "species'_gain_of_bader_electrons_with_the_hole": 0.21, "correction_for_the_hole's_images_already_included_eV": 2.3}}, {"line": "O 1s", "atom": "O3", "which_is": "O in ClH3MoO3, bonded to H and Mo", "atoms_like_it_with_itself": 2, "bond_lengths_ang": {"H": [0.96], "Mo": [1.94]}, "hydrogen_bonds": ["accepted from O, 1.68 Å from the H"], "height_over_the_clean_face's_outermost_heavy_atom_ang": 1.1, "binding_energy_eV": {"r²SCAN": 537.36, "HSE06": 537.39, "PBEsol": 537.37}, "shifts": [{"from": "the substrate's own line", "eV": {"r²SCAN": -0.61, "HSE06": -0.56, "PBEsol": -0.57}, "initial-state_part_in_r²SCAN_eV": -0.09, "final-state_part_in_r²SCAN_eV": -0.52}, {"from": "free H2O's O bonded to 2 H", "eV": {"r²SCAN": -2.53, "HSE06": -2.51, "PBEsol": -2.53}, "initial-state_part_in_r²SCAN_eV": 0.49, "final-state_part_in_r²SCAN_eV": -3.02}], "in_r²SCAN": {"bader_charge_without_and_with_the_hole_e": [-1.18, -0.76], "species'_gain_of_bader_electrons_with_the_hole": 0.18, "range_of_the_like_atoms'_initial-state_shifts_from_this_one_eV": [0.0, 0.18], "correction_for_the_hole's_images_already_included_eV": 2.19}}, {"line": "O 1s", "atom": "O4", "which_is": "O in ClH3MoO3, bonded to H and Mo", "atoms_like_it_with_itself": 1, "bond_lengths_ang": {"H": [0.99], "Mo": [1.81]}, "hydrogen_bonds": ["donated to O, 1.66 Å from the H"], "height_over_the_clean_face's_outermost_heavy_atom_ang": 0.9, "binding_energy_eV": {"r²SCAN": 537.35, "HSE06": 537.38, "PBEsol": 537.34}, "shifts": [{"from": "the substrate's own line", "eV": {"r²SCAN": -0.62, "HSE06": -0.57, "PBEsol": -0.6}, "initial-state_part_in_r²SCAN_eV": 0.46, "final-state_part_in_r²SCAN_eV": -1.08}, {"from": "free H2O's O bonded to 2 H", "eV": {"r²SCAN": -2.55, "HSE06": -2.52, "PBEsol": -2.56}, "initial-state_part_in_r²SCAN_eV": 1.04, "final-state_part_in_r²SCAN_eV": -3.59}], "in_r²SCAN": {"bader_charge_without_and_with_the_hole_e": [-1.11, -0.74], "species'_gain_of_bader_electrons_with_the_hole": 0.21, "correction_for_the_hole's_images_already_included_eV": 2.18}}, {"line": "O 1s", "atom": "O5", "which_is": "surface O bonded to H and Si, and to Mo of the species", "atoms_like_it_with_itself": 1, "bond_lengths_ang": {"H": [0.97], "Si": [1.65], "species Mo": [2.47]}, "height_over_the_clean_face's_outermost_heavy_atom_ang": 0.0, "binding_energy_eV": {"r²SCAN": 539.01, "HSE06": 539.03, "PBEsol": 538.91}, "shifts": [{"from": "the substrate's own line", "eV": {"r²SCAN": 1.03, "HSE06": 1.08, "PBEsol": 0.96}, "initial-state_part_in_r²SCAN_eV": 0.81, "final-state_part_in_r²SCAN_eV": 0.22}], "in_r²SCAN": {"bader_charge_without_and_with_the_hole_e": [-1.48, -0.89], "correction_for_the_hole's_images_already_included_eV": 2.09}}, {"line": "O 1s", "atom": "O6", "which_is": "surface O bonded to Si, and to Mo of the species", "atoms_like_it_with_itself": 1, "bond_lengths_ang": {"Si": [1.6], "species Mo": [1.96]}, "height_over_the_clean_face's_outermost_heavy_atom_ang": -0.3, "binding_energy_eV": {"r²SCAN": 536.59, "HSE06": 536.59, "PBEsol": 536.64}, "shifts": [{"from": "the substrate's own line", "eV": {"r²SCAN": -1.38, "HSE06": -1.36, "PBEsol": -1.3}, "initial-state_part_in_r²SCAN_eV": -0.54, "final-state_part_in_r²SCAN_eV": -0.84}], "in_r²SCAN": {"bader_charge_without_and_with_the_hole_e": [-1.4, -0.84], "correction_for_the_hole's_images_already_included_eV": 2.1}}], "agreement_of_the_functionals": {"shifts_whose_sign_they_agree_on": 8, "shifts_whose_sign_they_disagree_on": 0, "their_mean_span": "0.22 eV, or 11% of the shifts' mean size"}, "clean_face's_top_atoms'_binding_energies_in_r²SCAN_eV": ["O bonded to H and Si, 0.3 Å deep: 538.52", "O bonded to 2 Si, 1.3 Å deep: 538.13", "O bonded to 2 Si, 1.9 Å deep: 538.04", "O bonded to 2 Si, 2.9 Å deep: 537.98"], "structure": {"about": "In Å, with z along the outward normal. The atoms with lines are numbered, and the rest of the species and the slab's nearest atoms follow.", "cell_ang": [[12.857, 0.0, 0.0], [-2.052, 12.692, 0.0], [0.0, 0.0, 22.0]], "atoms": ["Mo1 0.00 0.00 0.00", "Cl2 1.48 0.37 1.82", "O3 -0.02 1.93 -0.13", "O4 0.65 -1.66 -0.33", "O5 2.10 0.47 -1.21", "O6 -1.25 0.03 -1.51", "O -1.46 -0.34 1.11", "H -2.28 -0.41 0.60", "H 1.42 -2.12 -0.75", "H 0.56 2.37 0.50", "H 2.70 0.62 -0.47", "Si -1.46 -0.53 -3.00", "Si 2.38 1.18 -2.67", "O 2.53 -3.09 -1.53", "H -1.14 2.99 -0.80", "H 3.45 -3.00 -1.24", "O 1.04 2.00 -3.03", "O -0.61 -1.89 -3.19", "O -0.96 0.57 -4.08", "O 2.58 0.02 -3.77", "O 3.66 2.15 -2.55", "O -1.76 3.64 -1.21", "O -3.00 -0.95 -3.31", "Si 2.28 -3.70 -3.03", "O 0.73 -4.07 -3.23", "Si -0.16 1.98 -4.11"]}, "run_times": ["the ground state of a slab in VASP, in PBEsol and then r²SCAN and then HSE06, with its answer to a field (119 atoms): 2,599 s on 16 vCPUs (AMD EPYC).", "a core hole of a slab in VASP, in PBEsol and then r²SCAN and then HSE06, 6 runs (119 atoms): 1,318 to 2,603 s each on 16 vCPUs (AMD EPYC, Intel Xeon)."]}